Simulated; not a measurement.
{"formula": "Cs2MgS2", "space_group": "Ibam", "property": "relaxed structure and formation energy", "method": {"name": "r²SCAN+rVV10", "program": "dft"}, "notes": ["A learned potential took the relaxation's first steps, and DFT finished it. No distortion of lower symmetry was looked for, except any that an order of spins or orbitals brings, so the crystal may be unstable against one.", "The hull is built from a list of measured and predicted phases of these elements, in the same method. Most of those were relaxed by a learned potential and then loosely by DFT, which in a few left the potential's cell as it was.", "The formation energy is relative to bcc Cs, hcp Mg and orthorhombic S₈.", "Our list of phases has no other structure of this formula, so none was compared.", "The gap in r²SCAN+rVV10 is typically 20 to 30% too narrow, by our tests."], "values": {"formation_energy_eV_per_atom": -1.547, "energy_above_hull_meV_per_atom": 0, "cohesive_energy_eV_per_atom": 3.45, "band_gap_eV": 3.34, "gap_is_direct": false, "least_direct_gap_eV": 3.41, "density_g_per_cm3": 3.58, "volume_Å3_per_atom": 32.85, "magnetic_order": "none", "dimensions_of_bonding": 3, "is_polar": false, "nearest_neighbours_Å": {"Mg–S": 2.47, "Cs–S": 3.5}, "neighbours": {"Cs": "6 S at 3.50 to 3.92 Å and 2 Mg at 3.66 Å", "Mg": "4 S at 2.47 Å [MgS₄ tetrahedron, angles 98 to 116°]", "S": "2 Mg at 2.47 Å (82° apart) and 6 Cs at 3.50 to 3.92 Å"}, "shortest_distances_of_other_pairs_Å": {"Mg–Mg": 3.24, "Cs–Cs": 3.96}, "lowest_mixture_of_other_formulas": [{"formula": "Cs6MgS4", "space_group": "P6_3mc", "share_of_atoms": 0.55, "formation_energy_eV_per_atom": -1.41, "structure_is_from": "Alexandria"}, {"formula": "Cs2Mg3S4", "space_group": "Ibam", "share_of_atoms": 0.45, "formation_energy_eV_per_atom": -1.639, "structure_is_by_analogy": true}], "energy_above_that_mixture_meV_per_atom": -34}, "structure": {"cell": {"a": 7.344, "b": 13.801, "c": 6.482}, "sites": [["Cs", "8j", 0.1548, 0.3489, 0], ["Mg", "4a", 0, 0, 0.25], ["S", "8j", 0.1788, 0.0956, 0]], "relaxed_in": "r²SCAN+rVV10", "before_relaxation": {"source": "a calculated one, made by putting other elements into a structure from the Materials Project or the Crystallography Open Database and relaxing it with the learned potential PET-OMat", "space_group": "Ibam", "cell": {"a": 7.569, "b": 13.971, "c": 6.539}, "sites": [["Cs", "8j", 0.159, 0.3507, 0], ["Mg", "4a", 0, 0, 0.25], ["S", "8j", 0.1761, 0.0952, 0]]}}, "notes_on_the_results": {"notes": ["Through its 4 S, Mg shares edges with 2 Mg. That count leaves out Cs.", "The relaxed crystal is itself among the listed phases, one from OQMD.", "No moments survive from a start with parallel spins.", "The band gap is indirect, from the zone-boundary point k = (0, 1, 0) to Γ. The least direct gap lies at the zone-boundary point k = (0, 1, 0). Here k is in the reciprocal axes of the conventional cell."], "on_the_method": {"known_error": "On compounds with a large volume per atom in our tests, it missed measured formation enthalpies by 0.06 eV per atom and volumes by 1.7% on average. Its competing phases and elements may have used any of our builds. Put on one zero, their energies agreed within 0.13 meV per atom in nine of ten, but about one magnetic run in fifty ended in another state."}}, "run_times": {"relaxation_and_ground_state": ["The learned potential PET-MAD, first guess at the structure, which DFT may not use (10 atoms): 12 s on 4 vCPUs (Intel Xeon).", "r²SCAN+rVV10 single point, 2 runs (10 atoms): 15 s (135 k-points) and 17 s (32 k-points, spin-polarised) on 4 vCPUs.", "r²SCAN+rVV10 relaxation (10 atoms, 32 k-points, 5 steps): 12 s on 4 vCPUs (AMD EPYC).", "r²SCAN+rVV10 single point with band energies (10 atoms, 32 k-points, bands at 61 k-points): 7 s on 16 vCPUs (AMD EPYC).", "r²SCAN+rVV10 single point with band energies, 2 runs (10 atoms, 32 k-points): 9 s (bands at 17 k-points) and 9 s (bands at 11 k-points) on 4 vCPUs (AMD EPYC).", "Together these used 6.8 vCPU-minutes."]}}